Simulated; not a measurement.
{"formula": "HoIr2Si2", "space_group": "P4/nmm", "property": "Mössbauer parameters", "of": {"nucleus": "193Ir"}, "method": {"name": "r²SCAN", "program": "our DFT code", "known_error": "These runs use's own PAW data, which differ from the ground state's."}, "notes": ["Spin–orbit coupling is left out, which can move the gradients at and beside Ir. In our tests it moved some heavy elements' by next to nothing, and Bi's in Bi₂Se₃ by over half.", "The remaining notes are on the crystal's structure and ground state.", "A real form can lie above another if it is made at high pressure or temperature. DFT can also misrank two forms, as r²SCAN puts rutile above anatase, and hcp Co above bcc.", "Ho is calculated as trivalent, with its 4f electrons held in the core, so their moment and levels are left out. Its PAW file is pslibrary's, regenerated with an added f projector that was set by agreement with VASP.", "The ground state's values with spin–orbit coupling are our DFT code's without it, plus the changes that VASP finds in r²SCAN, since our DFT code can't add it with our PAW files that hold 4f electrons in the core."], "caution": "Some of these results are doubtful; see the notes after them.", "values": {"sites": {"Ir1": {"isomer_shift_mm_per_s": 0.04, "quadrupole_splitting_mm_per_s": 2.04, "Vzz_1e21_V_per_m2": 13.2, "asymmetry": 0, "Vzz_axis": "along c"}, "Ir2": {"isomer_shift_mm_per_s": 1.46, "quadrupole_splitting_mm_per_s": -0.26}}, "mean_isomer_shift_mm_per_s": 0.75}, "structure": {"origin_choice": 2, "cell": {"a": 4.093, "c": 9.807}, "sites": [["Ho", "2c", 0.25, 0.25, 0.2536], ["Ir", "2a", 0.75, 0.25, 0], ["Ir", "2c", 0.25, 0.25, 0.6296], ["Si", "2b", 0.75, 0.25, 0.5], ["Si", "2c", 0.25, 0.25, 0.8693]], "relaxed_in": "r²SCAN", "starting_structure": "a calculated one from the Materials Project"}, "ground_state": {"method": "r²SCAN", "program": "our DFT code", "energy_above_hull_meV_per_atom": 29, "magnetic_order_without_4f_moments": "none"}, "notes_on_the_results": {"notes": ["The parameters are for atoms at rest. Velocities are for the γ ray of 73 keV. The splitting has the sign of eQVzz, for the ground level's tabulated quadrupole moment Q of +751 mb (Stone, IAEA, INDC(NDS)-0833, 2021). A site's number counts its element's sites in the structure's order.", "At Ir2, a coarser mesh of k-points changes the quadrupole splitting by 0.08 mm/s.", "So its gradient, in 10²¹ V/m², isn't given as a value: Vzz = −1.71 along c (towards a neighbouring Si) and η = 0.", "By Löwdin's projections in our DFT code, Ir1's d orbitals hold 8.10 electrons, and dxy + dx²−y² − (dxz + dyz)/2 − dz² is −0.19, with z along the axis of Vzz; Ir2's d orbitals hold 8.16 electrons, and dxy + dx²−y² − (dxz + dyz)/2 − dz² is −0.01, with z along the axis of Vzz. These counts move charge from anions to cations, so they compare only between sites with like neighbours, and to about 0.03 electron. A positive imbalance makes Vzz more positive, but uneven p orbitals, which aren't counted, often outweigh it.", "The isomer shift is against Ir metal, from the density at the nucleus by a straight line that is fitted to the measured shifts of 7 sites. So few sites make the known error itself unsure, and five of them are complex ions, which we calculated in salts of our own choice. Any hyperfine field from the 4f moments of Ho is left out.", "The remaining notes are on the crystal's structure and ground state.", "The crystal lies 29 meV per atom above another structure of this formula, one from the Materials Project in space group I4/mmm."]}, "run_times": {"this_property": ["Our DFT code, r²SCAN single point with electric field gradients (10 atoms, 2,352 k-points): 1.9 min on 4 vCPUs (Intel Xeon).", "Our DFT code, r²SCAN single point with electric field gradients on a coarser k-mesh as a check (10 atoms, 1,152 k-points): 36 s on 4 vCPUs (Intel Xeon).", "Our DFT code, r²SCAN single point (10 atoms, 576 k-points): 23 s on 4 vCPUs (AMD EPYC).", "Together these used 12 vCPU-minutes."]}}